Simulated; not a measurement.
{"formula": "Ba3GaSb3", "space_group": "Pnma", "property": "effective masses", "method": {"name": "r²SCAN+rVV10 without spin–orbit coupling or phonons, as the bare bands' conductivity masses, averaged over each edge's carriers at 300 K", "program": "The DFT code and BoltzTraP2 26.3.1", "known_error": "In our tests against HSE06 with spin–orbit coupling, r²SCAN's mean masses were 8% off for the electrons of 12 semiconductors and 13% off for the holes of nine, which were mostly too light."}, "notes": ["A carrier's mass is the harmonic mean over directions.", "The distance to the next band is the least at one k-point, among the states within 0.1 eV of the edge.", "Spin–orbit coupling on its heavy atoms can change the masses markedly.", "The remaining notes are on the crystal's structure and ground state.", "Without spin–orbit coupling, a narrow gap in r²SCAN+rVV10 of a compound of Sb, Te, Hg or Tl can be too wide as well as too narrow.", "With spin–orbit coupling a gap in r²SCAN+rVV10 is usually too narrow, so it needn't be nearer the real one than the gap without."], "caution": "The crystal's structure or ground state is in some doubt; see the notes after the results.", "structure": {"cell": {"a": 14.139, "b": 21.175, "c": 7.158}, "sites": [["Ba", "4c", 0.0165, 0.25, 0.176], ["Ba", "4c", 0.2346, 0.25, 0.6995], ["Ba", "8d", 0.0094, 0.0768, 0.7708], ["Ba", "8d", 0.2378, 0.0768, 0.3048], ["Ga", "8d", 0.1264, 0.6634, 0.5153], ["Sb", "4c", 0.2681, 0.25, 0.209], ["Sb", "4c", 0.4809, 0.25, 0.8195], ["Sb", "8d", 0.0126, 0.5897, 0.7304], ["Sb", "8d", 0.241, 0.5898, 0.3014]], "relaxed_in": "r²SCAN+rVV10", "starting_structure": "a calculated one from the Materials Project"}, "values": {"electron_mass_mₑ": 0.6, "electron_masses_by_direction_mₑ": {"along b": 0.4, "along a": 0.47, "along c": 2.8}, "electron_density_of_states_mass_mₑ": 0.78, "effective_density_of_conduction_states_at_300_K_per_cm3": 1.7e+19, "conduction_bottom_at": "Γ", "distance_to_the_next_conduction_band_eV": 0.11, "hole_mass_mₑ": 0.72, "hole_masses_by_direction_mₑ": {"along a": 0.42, "along c": 0.67, "along b": 3.3}, "hole_density_of_states_mass_mₑ": 1.5, "effective_density_of_valence_states_at_300_K_per_cm3": 4.4e+19, "valence_top_at": "Γ", "distance_to_the_next_valence_band_eV": 0.0}, "ground_state": {"method": "r²SCAN+rVV10", "program": "dft", "energy_above_hull_meV_per_atom": 0, "magnetic_order": "none"}, "notes_on_the_results": {"notes": ["The remaining notes are on the crystal's structure and ground state.", "The ground state's band edges weren't searched for again with spin–orbit coupling, so its gap with that may be too wide."]}, "run_times": {"this_property": ["r²SCAN+rVV10 single point with band energies, 6 runs (56 atoms, 12 k-points): from 50 s (bands at 12 k-points) to 13 min (bands at 320 k-points) on 16 vCPUs, summing to 44 min.", "BoltzTraP2, band interpolation and Boltzmann transport (56 atoms, 21 bands, 525 irreducible k-points): 9 s on 4 vCPUs (Intel Xeon).", "Together these used 12 vCPU-hours."]}}